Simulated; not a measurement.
{"subject": "Segregation of H to the coincidence interface of Cu(111) with Mo(110)", "series": ["Guests at the coincidence interface of Cu(111) with Mo(110), in which the guest changes", "H at the interfaces of Cu (fcc), in which the other material or the faces that meet changes"], "method": "Plane-wave PAW r²SCAN, at a cutoff of 510 eV, with no spin–orbit coupling, zero-point energy or entropy. The periodic cell has 184 sites and one guest for every 1.11 nm² of the interface, 8.8 Å from its images. Its size is fixed, and its second interface, whose atoms are held, is 12.6 Å away across the Cu. The learned potential PET-MAD proposed forms at the interface from 72 starts. r²SCAN relaxed 10 of those forms, mostly the likeliest to be lowest. The perfect crystal, in a cell of 108 sites, was searched likewise. The starts had the guest both on sites and in holes, and an atom that it replaces goes to the perfect crystal. A guest beside a vacancy wasn't tried, and a large one may lie lower there. Nor was it tried on the sites of the Mo or inside that, where it may lie lower. Relaxations ran to 0.015 eV/Å, looser than the program's default, on 3 k-points with a Gaussian smearing of 0.25 eV. Each energy is a single point on 24 k-points, at a smearing of 0.15 eV, with a search for lower electronic states, extrapolated to no smearing. In those the program solves a few k-points and interpolates to the rest, which isn't its default, and the search's trials take a coarser mesh. The other cells' meshes are about as dense. The other methods are such single points on r²SCAN's lowest structures, scaled to their own volume of Cu: PBEsol (480 eV, lengths × 0.9964) and RPBE (480 eV, lengths × 1.0269). Neighbours are an element's atoms up to 1.25 times as far as its nearest. A segregation energy is a form's energy less that of the guest's lowest form in the perfect crystal, so a negative one means that the interface binds it. Whether the guest would dissolve or precipitate isn't tested.", "known_errors": "In our tests on 6 cases at interfaces, twice the area moved the lowest segregation energy by 0.04 eV on average (8% of the mean size, and at most 0.11 eV), and the change in the work of separation by 0.07 eV on average (8% of the mean size, and at most 0.18 eV). Harder searches on other potentials found a form over 0.05 eV lower, in the bulk or at the interface, in none of 20 random cases, and on the faces in 4 of 20. None of those tests had a compound wire or SiO2. ", "lab_check": "Too few measurements could be compared to pass or fail our segregation energies at interfaces. Against the only one, a loosely measured enthalpy at Al's interface with Al₂O₃, r²SCAN bound the guest too weakly, by 57% of the measured size.", "clean_interface": {"method": "r²SCAN", "surface_cells_of_wire_and_partner": [10, 8], "angle_between_their_shortest_lattice_vectors_deg": 5.3, "wire_strain_percent": 0, "partner_principal_strains_percent": [0.3, -1.7], "wire_thickness_A": 12.6, "partner_thickness_A": 9.0, "wire_atoms_in_a_full_layer": 20, "wire_atoms_added_at_the_interface": 0, "wires_outer_layers": [{"atoms": 20, "spacing_from_the_partners_first_layer_A": 2.26}], "pairs_across_the_interface": {"Cu-Mo": {"shortest_A": 2.63, "within_3.43_A": {"pairs_per_nm2": 54.2, "mean_A": 2.83}}}, "work_of_separation_J_m2": 3.59, "work_of_parting_one_layer_within_the_wire_J_m2": 3.09, "found_by": "learned potentials' searches over translations and the number of the wire's atoms, with the lowest forms relaxed in r²SCAN. The orientation and termination were chosen, and the interface was kept sharp."}, "in_the_perfect_crystal": [{"form": "interstitial", "r²SCAN": {"nearest_site_of_the_clean_cell_A": 1.79, "guest_to_neighbours_A": {"Cu": [1.83, 1.83, 1.83, 1.83, 1.83, 1.83]}, "guest_Voronoi_volume_A3": 6.1, "largest_move_of_the_host_A": 0.04, "guest_Bader_charge_e": -0.28}}, {"form": "interstitial", "r²SCAN": {"nearest_site_of_the_clean_cell_A": 1.55, "guest_to_neighbours_A": {"Cu": [1.64, 1.64, 1.64, 1.64]}, "guest_Voronoi_volume_A3": 7.0, "largest_move_of_the_host_A": 0.09, "guest_Bader_charge_e": -0.3, "above_the_lowest_eV": 0.21}}], "at_the_interface": [{"form": "interstitial, on the plane", "such_places_per_nm2": 1.81, "r²SCAN": {"nearest_site_of_the_clean_cell_A": 1.8, "guest_to_neighbours_A": {"Cu": [1.92, 1.92, 1.92], "Mo": [1.94, 2.02, 2.02]}, "guest_Voronoi_volume_A3": 7.6, "largest_move_of_the_host_A": 0.12, "guest_Bader_charge_e": -0.41, "segregation_energy_eV": -0.42}}, {"form": "interstitial, on the plane", "such_places_per_nm2": 3.61, "r²SCAN": {"nearest_site_of_the_clean_cell_A": 1.75, "guest_to_neighbours_A": {"Cu": [1.81, 1.98, 2.11], "Mo": [1.93, 1.99, 2.01]}, "guest_Voronoi_volume_A3": 7.8, "largest_move_of_the_host_A": 0.09, "guest_Bader_charge_e": -0.42, "segregation_energy_eV": -0.41}}, {"form": "interstitial, on the plane", "such_places_per_nm2": 1.81, "r²SCAN": {"nearest_site_of_the_clean_cell_A": 1.84, "guest_to_neighbours_A": {"Cu": [1.91, 1.93, 1.93], "Mo": [1.95, 2.03, 2.03]}, "guest_Voronoi_volume_A3": 7.6, "largest_move_of_the_host_A": 0.07, "guest_Bader_charge_e": -0.41, "segregation_energy_eV": -0.41}}, {"form": "interstitial, on the plane", "such_places_per_nm2": 3.61, "r²SCAN": {"nearest_site_of_the_clean_cell_A": 1.73, "guest_to_neighbours_A": {"Cu": [1.8, 1.97, 2.14], "Mo": [1.94, 1.99, 2.01]}, "guest_Voronoi_volume_A3": 7.8, "largest_move_of_the_host_A": 0.08, "guest_Bader_charge_e": -0.42, "segregation_energy_eV": -0.4}}, {"form": "interstitial, 0.2 Å from the plane, towards the Mo", "such_places_per_nm2": 3.61, "r²SCAN": {"nearest_site_of_the_clean_cell_A": 1.62, "guest_to_neighbours_A": {"Cu": [1.73], "Mo": [1.91, 1.95, 1.96]}, "guest_Voronoi_volume_A3": 8.2, "largest_move_of_the_host_A": 0.12, "guest_Bader_charge_e": -0.44, "segregation_energy_eV": -0.39}}, {"form": "interstitial, 0.2 Å from the plane, towards the Mo", "such_places_per_nm2": 3.61, "r²SCAN": {"nearest_site_of_the_clean_cell_A": 1.6, "guest_to_neighbours_A": {"Cu": [1.72], "Mo": [1.91, 1.95, 1.95]}, "guest_Voronoi_volume_A3": 8.2, "largest_move_of_the_host_A": 0.13, "guest_Bader_charge_e": -0.44, "segregation_energy_eV": -0.38}}], "lowest_form": {"segregation_energy_eV": {"r²SCAN": -0.42, "PBEsol": -0.39, "RPBE": -0.45}, "agreement": "The methods agree on the sign. In r²SCAN, PBEsol and RPBE the interface binds the guest. They span 0.06 eV, or 13% of the largest."}, "cohesion": {"method": "The cell is parted between its two materials by 13 Å of vacuum, with a dipole correction, and relaxed. The change in the work of separation is the guest's energy on the faces less that in its lowest form at the interface (Rice and Wang's measure), so a positive one strengthens it and a negative one embrittles it. This is ideal brittle parting, with no plasticity, and it matters only as far as the guest gathers there. r²SCAN relaxed 4 of the potential's forms on the faces. The two materials stay joined at the cell's second interface.", "lab_check": "This sort missed its lab check, of the sign of a guest's effect on adhesion. With the guest in the lowest form that counted on either face, r²SCAN (in some cases r²SCAN+rVV10) had the right sign in 12 of 13 cases where it lowers a measured adhesion, and in 6 of 11 where it raises one (3 of 11 before we found values on oxides' faces unsound, and stopped counting them). With the guest kept on the wire's face those were 9 of 13 and 9 of 11. Most of the measurements are loose, and a bare face can be far more reactive than a real one.", "doubts": ["Some of these results are doubtful; see the notes after them."], "with_the_guest_on_the_face_of_the_wire": {"form": "added, 1.0 Å beyond the outermost plane of the face of Cu", "r²SCAN": {"guest_to_neighbours_A": {"Cu": [1.73, 1.73, 1.73]}, "largest_move_of_the_host_A": 0.06, "guest_Bader_charge_e": -0.31, "change_in_work_function_eV": -0.01, "segregation_energy_eV": -0.76}, "change_in_work_of_separation_eV_per_guest": {"r²SCAN": -0.35, "PBEsol": -0.28, "RPBE": -0.19}, "at_this_coverage": {"r²SCAN": {"J_m2": -0.05, "percent_of_the_clean_work": -1.4}}, "agreement": "The methods agree on the sign. In r²SCAN, PBEsol and RPBE it lowers the work of this parting, which isn't the easiest. They span 0.16 eV, or 46% of the largest."}, "with_the_guest_on_the_face_of_the_other_material": {"form": "added, 1.1 Å beyond the outermost plane of the face of Mo", "r²SCAN": {"guest_to_neighbours_A": {"Mo": [1.93, 2.03, 2.04]}, "largest_move_of_the_host_A": 0.04, "guest_Bader_charge_e": -0.49, "change_in_work_function_eV": 0.0, "segregation_energy_eV": -1.2}, "change_in_work_of_separation_eV_per_guest": {"r²SCAN": -0.78, "PBEsol": -0.71, "RPBE": -0.7}, "at_this_coverage": {"r²SCAN": {"J_m2": -0.11, "percent_of_the_clean_work": -3.1}}, "agreement": "The methods agree on the sign. In r²SCAN, PBEsol and RPBE it lowers the work of separation of the interface. They span 0.08 eV, or 10% of the largest."}, "notes_on_the_results": {"doubts": ["The clean Cu parts more easily within itself, so this isn't where the joint would break, and its own atoms may also gain by staying on the other face."]}}, "structure": {"about": "The lowest form at the interface, relaxed in r²SCAN, in Å, from the guest outwards. The interface is normal to z.", "cell": [[0.0, 8.758, 0.0], [-12.641, 0.0, 0.0], [0.0, 0.836, 21.565]], "atoms": "H 0.00 0.00 0.00; Cu 1.30 0.72 -1.21; Cu 0.00 -1.49 -1.21; Cu -1.31 0.72 -1.21; Mo 0.00 1.60 1.10; Mo 1.59 -0.62 1.07; Mo -1.60 -0.63 1.07; Mo 0.00 -2.84 1.08; Cu 0.00 2.95 -1.16; Cu 2.53 -1.61 -1.25; Cu -2.54 -1.61 -1.25; Mo -0.01 -0.60 3.29; Cu -0.01 1.29 -3.27; Cu 1.27 -0.91 -3.28; Cu -1.28 -0.91 -3.28; Mo -3.16 1.62 1.04; Mo 3.16 1.62 1.04; Cu 2.53 2.78 -1.25; Cu -2.54 2.78 -1.25; Mo 1.58 1.60 3.28; Mo -1.59 1.60 3.28; Cu 3.78 0.43 -1.26; Cu -3.79 0.43 -1.26; Cu -1.29 -3.68 -1.19; Cu 1.28 -3.68 -1.19; Mo -1.59 3.77 1.06; Mo 1.58 3.77 1.06; Mo 3.17 -2.76 1.04; Mo -3.17 -2.77 1.03; Cu 2.55 1.23 -3.31; Cu -2.56 1.23 -3.31; Cu -0.01 -3.10 -3.27; Mo 3.15 -0.57 3.27; Mo 1.57 -2.78 3.28; Mo -1.59 -2.78 3.28; Mo -3.17 -0.57 3.27; Mo -4.74 -0.54 1.04; Mo 4.74 -0.53 1.04; Cu 1.27 3.46 -3.28; Cu -1.28 3.46 -3.28; Mo -0.01 3.78 3.29; Cu 3.81 -1.01 -3.32; Cu -3.82 -1.01 -3.33; Cu 2.54 -3.15 -3.30; Cu -2.55 -3.15 -3.31; Cu -0.01 -0.23 -5.33; Cu 5.04 -1.88 -1.21; Cu -5.05 -1.88 -1.22; Cu 3.78 -3.95 -1.26; Cu -3.79 -3.95 -1.26; Mo -0.01 1.59 5.52; Cu 5.04 2.50 -1.21; Cu -5.05 2.50 -1.22; Mo 1.57 -0.59 5.52; Mo -1.59 -0.59 5.52; Cu 1.26 1.96 -5.34; Cu -1.27 1.96 -5.34; Mo 3.15 3.81 3.27; Cu 2.53 -0.25 -5.36; Cu -2.54 -0.25 -5.36; Mo -3.17 3.81 3.27; Mo 4.73 1.64 3.26; Mo -4.75 1.64 3.26; Cu 1.26 -2.42 -5.33; Cu -1.27 -2.42 -5.33; Cu 3.81 3.37 -3.32; Cu -3.83 3.37 -3.33; Cu 5.07 1.14 -3.32; Cu -5.08 1.14 -3.32; Mo -0.01 -2.79 5.52; Mo -4.74 3.84 1.04; Mo 4.75 3.85 1.04; Mo 4.73 -2.74 3.26; Mo -4.75 -2.74 3.26; Cu 6.32 0.26 -1.18; Mo 3.15 1.63 5.51; Mo -3.17 1.63 5.51; Mo -6.32 1.67 1.05; Cu -0.01 4.15 -5.33; Cu 3.80 1.92 -5.38; Cu -3.81 1.92 -5.38; Cu 5.07 -3.24 -3.32; Cu -5.08 -3.24 -3.32; Mo 1.57 3.79 5.52; Mo -1.59 3.79 5.52; Mo 3.15 -2.75 5.51; Mo -3.17 -2.75 5.51; Mo -6.32 -2.71 1.05; Cu 3.79 -2.46 -5.38; Cu -3.81 -2.46 -5.38; Mo 6.31 -0.54 3.26; Cu 6.31 -1.06 -3.31; Cu 2.53 4.13 -5.36; Cu -2.54 4.13 -5.36; Mo 4.73 -0.54 5.50; Mo -4.75 -0.54 5.50; Cu 5.06 -0.29 -5.39; Cu -5.07 -0.29 -5.39; Cu 1.25 0.49 -7.40; Cu -1.27 0.49 -7.40; Cu -0.01 -1.69 -7.40; Cu 6.32 -4.12 -1.18; Mo -0.01 -0.62 7.73; Cu 6.31 3.32 -3.31; Cu -0.01 2.69 -7.40; Cu 2.51 -1.71 -7.41; Cu -2.53 -1.71 -7.41; Mo 1.57 1.59 7.74; Mo -1.59 1.59 7.74; Mo 6.31 3.84 3.26; Mo 4.73 3.84 5.50; Mo -4.75 3.84 5.50; Cu 2.51 2.67 -7.41; Cu -2.53 2.67 -7.41; Cu 3.78 0.46 -7.44; Cu -3.80 0.46 -7.44; Mo 3.15 -0.56 7.74; Mo 1.57 -2.79 7.74; Mo -1.59 -2.79 7.74; Mo -3.17 -0.56 7.74; Cu 1.25 -3.88 -7.40; Cu 5.06 4.09 -5.39; Cu -1.27 -3.88 -7.40; Cu -5.07 4.09 -5.39; Cu 6.31 1.90 -5.40; Mo 6.31 1.66 5.50; Mo -0.01 3.76 7.73; Cu 6.31 -2.48 -5.40; Mo 6.31 -2.72 5.50; Cu 5.04 -1.75 -7.46; Mo 3.15 3.82 7.74; Cu -5.07 -1.75 -7.46; Mo -3.17 3.82 7.74; Mo 4.73 1.67 7.71; Mo -4.76 1.67 7.71; Cu 3.78 -3.92 -7.44; Cu -3.80 -3.92 -7.44; Cu 5.04 2.63 -7.46; Cu -5.07 2.63 -7.46; Mo 4.73 -2.71 7.71; Mo -4.76 -2.71 7.71; Cu -0.01 1.27 -9.48; Cu 1.23 -0.93 -9.47; Cu -1.26 -0.93 -9.47; Cu 6.31 0.43 -7.47; Cu 2.49 1.22 -9.47; Cu -2.52 1.22 -9.47; Mo 6.31 -0.50 7.70; Cu -0.01 -3.11 -9.48; Cu -0.01 0.78 9.96; Cu 1.23 3.45 -9.47; Cu -1.26 3.45 -9.47; Cu 1.26 -1.45 9.99; Cu -1.29 -1.45 9.99; Cu 3.76 -1.03 -9.49; Cu -3.79 -1.02 -9.49; Cu 2.49 -3.16 -9.47; Cu -2.52 -3.16 -9.47; Cu 2.52 0.61 10.04; Cu -2.55 0.61 10.04; Cu 1.26 2.93 9.99; Cu -1.29 2.93 9.99; Cu 6.31 -3.95 -7.47; Cu -0.01 -3.59 9.96; Mo 6.31 3.88 7.70; Cu 3.76 3.35 -9.49; Cu -3.79 3.35 -9.49; Cu 5.04 1.12 -9.52; Cu -5.06 1.12 -9.52; Cu 3.77 -1.74 10.02; Cu -3.80 -1.74 10.02; Cu 2.52 -3.77 10.04; Cu -2.55 -3.77 10.04; Cu 3.77 2.64 10.02; Cu -3.80 2.64 10.02; Cu 5.03 0.32 9.95; Cu -5.05 0.32 9.95; Cu 5.04 -3.26 -9.52; Cu -5.06 -3.26 -9.52; Cu 6.31 -1.08 -9.54; Cu 6.31 3.29 -9.54; Cu 6.31 -1.92 9.92; Cu 6.31 2.46 9.92; Cu 5.03 4.70 9.95; Cu -5.05 4.70 9.95"}, "run_times": ["relaxations with the learned potential PET-MAD, which propose the guest's sites, 4 runs (108 to 184 atoms): 102 to 564 s each on 16 vCPUs (AMD EPYC).", "r²SCAN relaxation, 4 runs (108 to 109 atoms): 88 to 108 s each on 8 vCPUs (AMD EPYC).", "r²SCAN single point, with a search for lower electronic states, in the DFT code (108 atoms): 36 s on one H200.", "r²SCAN single point, with a search for lower electronic states, in the DFT code, 2 runs (109 atoms): 390 to 593 s each on 16 vCPUs (AMD EPYC, Intel Xeon).", "PBEsol stresses of the perfect crystal, for its lattice, in the DFT code (1 atoms): 4 s on 16 vCPUs (AMD EPYC).", "PBEsol single point, with a search for lower electronic states, in the DFT code, 2 runs (108 to 109 atoms): 22 s each on one H200.", "RPBE stresses of the perfect crystal, for its lattice, in the DFT code (1 atoms): 5 s on 16 vCPUs (AMD EPYC).", "RPBE single point, with a search for lower electronic states, in the DFT code (109 atoms): 28 s on one H200.", "RPBE single point, with a search for lower electronic states, in the DFT code, 6 runs (108 to 185 atoms): 30 to 62 s each on one H100.", "r²SCAN relaxation, 11 runs (184 to 185 atoms): 213 to 780 s each on 16 vCPUs (AMD EPYC, Intel Xeon, Intel Xeon 6975P-C).", "r²SCAN relaxation, 7 runs (184 to 185 atoms): 14 to 30 s each on one H100.", "r²SCAN single point, with a search for lower electronic states, in the DFT code (184 atoms): 1,388 s on 32 vCPUs (AMD EPYC 9755).", "r²SCAN single point, with a search for lower electronic states, in the DFT code, 10 runs (184 to 185 atoms): 57 to 95 s each on one H100.", "PBEsol single point, with a search for lower electronic states, in the DFT code, 5 runs (184 to 185 atoms): 29 to 48 s each on one H100."]}